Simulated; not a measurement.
{"formula": "CsWH2F8", "space_group": "P-1", "property": "band gap", "method": {"name": "HSE06, without phonons or spin–orbit coupling", "program": "dft", "known_error": "In our one test on a magnet of a 4d or 5d metal HSE06's gap was about 2 eV wider than the measured one, and in 44 magnetic insulators of 3d metals it missed by 0.7 eV on average."}, "notes": ["The least direct gap is taken within one spin.", "Spin–orbit coupling, which is left out, may change this gap.", "An atomic sphere holds only a third to three quarters of a 4d or 5d ion's spin.", "Coordinates of k are in the reciprocal axes of the conventional cell.", "The remaining notes are on the crystal's structure and ground state.", "The gap in r²SCAN+U may be too narrow, but a U on Mo or W can also open a gap in a crystal that is really a metal.", "The magnetic orders were compared without spin–orbit coupling, which is strong on W, and can change which is lowest.", "r²SCAN+U can choose the wrong magnetic order, or give one to a crystal that really has none.", "A U can give moments to a compound with one d electron that really has none, as it does the metal SrVO₃, and VO₂, whose ions really pair."], "caution": "The crystal's structure or ground state is in some doubt; see the notes after the results.", "structure": {"cell": {"a": 5.007, "b": 5.164, "c": 8.423, "alpha": 83.36, "beta": 89.9, "gamma": 67.45}, "sites": [["Cs", "1a", 0, 0, 0], ["W", "1b", 0, 0, 0.5], ["H", "2i", 0.4435, 0.3297, 0.2192], ["F", "2i", 0.2278, 0.7865, 0.3406], ["F", "2i", 0.2115, 0.2257, 0.4825], ["F", "2i", 0.2584, 0.7607, 0.6776], ["F", "2i", 0.3274, 0.3461, 0.1263]], "relaxed_in": "r²SCAN+U (U = 3 eV on W)", "starting_structure": "a calculated one from the Alexandria database"}, "values": {"band_gap_eV": 2.16, "gap_type": "indirect, but nearly direct", "valence_top_at": "zone-boundary point k = (0.5, 0, −0.5)", "conduction_bottom_at": "zone-boundary point k = (0.5, 0.5, 0.5)", "least_direct_gap_eV": 2.18, "least_direct_gap_at": "zone-boundary point k = (0.5, 0, −0.5)", "band_gap_with_spin_orbit_eV": null, "sizes_of_the_largest_moments_within_atomic_spheres_μB": {"W": 0.42}}, "ground_state": {"method": "r²SCAN+U", "program": "dft", "energy_above_hull_meV_per_atom": 29, "band_gap_eV": 2.07, "band_gap_with_spin_orbit_eV": 2.07, "magnetic_order": "ferromagnetic", "kind_of_order_is_decided_in_this_method": false}, "notes_on_the_results": {"notes": ["Both edges belong to the majority spin.", "HSE06 with spin–orbit coupling isn't set up here for magnets. The change that the coupling makes in r²SCAN+U would leave a gap of 2.15 eV, but what it does to this partly filled shell there needn't hold in HSE06.", "The remaining notes are on the crystal's structure and ground state.", "The magnetic order is undecided, since the lowest states are too close to rank with confidence.", "The gap depends on the order: in r²SCAN+U and on the same k-points, another state, with opposed spins and no net moment, has a gap that is 0.12 eV wider."]}, "run_times": {"this_property": ["HSE06 single point with band energies, 2 runs (12 atoms, 40 k-points, bands at 5 k-points, spin-polarised): 35 to 65 s each on 16 vCPUs (Intel Xeon).", "PBEsol+U single point, 2 runs (12 atoms, 18 k-points, spin-polarised): 7 to 10 s each on 4 vCPUs (Intel Xeon).", "PBEsol+U search for the lowest filling of the orbitals (12 atoms, 18 k-points, spin-polarised, light settings): 75 s on 4 vCPUs (Intel Xeon).", "Together these used 33 vCPU-minutes."]}}